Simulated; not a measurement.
{"formula": "ThPdAl", "space_group": "P-62m", "property": "Bader charges", "method": {"name": "r²SCAN, with Bader's analysis of the density", "program": "our DFT code", "known_error": "In our tests on over 100 crystals, our DFT code's and VASP's mean charges of an element differed by 0.01 e in the median, and by about 0.3 e at most, in perchlorates, where our DFT code's match a calculation with all the electrons."}, "notes": ["Sites are numbered by element in the order of the structure's list, and are given only where an element's atoms differ by 0.05 e or more.", "A Bader charge is not an oxidation state: in a salt it's usually smaller, and in an alloy it also counts how the atoms share the space.", "Our own script averages the atoms' charges, and gives any maximum of the density on a bond between two like atoms of a non-metal or metalloid to those atoms.", "Electrons between the atoms, as in an electride, count as an atom's unless the density has a maximum there.", "The values leave out spin–orbit coupling."], "structure": {"cell": {"a": 7.261, "c": 4.216}, "sites": [["Th", "3f", 0.4222, 0, 0], ["Pd", "1a", 0, 0, 0], ["Pd", "2d", "1/3", "2/3", 0.5], ["Al", "3g", 0.7708, 0, 0.5]], "relaxed_in": "r²SCAN", "starting_structure": "a calculated one from the Materials Project"}, "values": {"mean_charges_e": {"Th": 1.57, "Pd": -2.08, "Al": 0.51}, "charges_of_unlike_sites_e": {"Pd1": -2.65, "Pd2": -1.79}, "mean_basin_volumes_Å3": {"Th": 23.0, "Pd": 26.1, "Al": 15.1}}, "ground_state": {"method": "r²SCAN", "program": "our DFT code", "energy_above_hull_meV_per_atom": 0, "magnetic_order": "none"}, "run_times": {"this_property": ["Our DFT code, r²SCAN single point with Bader charges (9 atoms, 588 k-points): 30 s on 4 vCPUs (AMD EPYC)."]}}